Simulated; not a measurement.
{"formula": "Sc2ZrPt2", "space_group": "P4/mbm", "property": "plasma frequency and Fermi velocity", "method": {"name": "r²SCAN", "program": "The DFT code and BoltzTraP2 26.3.1", "known_error": "In our tests on 28 metals, its plasma frequencies missed the measured ones by 13% in the median and were mostly too high, most of all in the magnets Fe and FeSn, at 1.7 and 2.6 times the measured."}, "notes": ["BoltzTraP2 interpolated the bands from 270 irreducible k-points. The sums over the Fermi surface are at 300 K, without spin–orbit coupling. The plasma frequency is Drude's, unscreened. All electrons are taken to have one mean free path λ, which isn't calculated. Correlations that make electrons heavier are left out."], "values": {"plasma_frequency_eV": 3.11, "rms_fermi_velocity_1e5_m_per_s": 2.89, "resistivity_times_mean_free_path_1e-16_ohm_m2": 15.5, "lowest_plasma_frequency_eV": 3.03, "highest_plasma_frequency_eV": 3.27, "resistivity_times_mean_free_path_along_best_axis_1e-16_ohm_m2": 13.8, "resistivity_times_mean_free_path_along_worst_axis_1e-16_ohm_m2": 16.6}, "structure": {"cell": {"a": 7.272, "c": 3.728}, "sites": [["Sc", "4g", 0.1621, 0.6621, 0], ["Zr", "2b", 0, 0, 0.5], ["Pt", "4h", 0.362, 0.862, 0.5]], "relaxed_in": "r²SCAN", "starting_structure": "a calculated one from the Alexandria database"}, "ground_state": {"method": "r²SCAN", "program": "dft", "energy_above_hull_meV_per_atom": 102, "magnetic_order": "none"}, "notes_on_the_results": {"notes": ["The plasma frequency is 3.03 eV in the ab plane and 3.27 along c, with a root mean square of 3.11. On their own k-mesh, these sums have 0.88 states per eV and atom at the Fermi level.", "The resistivity times λ is 16.6 × 10⁻¹⁶ Ω m² in the ab plane and 13.8 along c, with a harmonic mean of 15.5."]}, "run_times": {"this_property": ["r²SCAN single point with band energies (10 atoms, 216 k-points, bands at 54 k-points): 20 s on 4 vCPUs (Intel Xeon).", "r²SCAN single point with band energies, 4 runs (10 atoms, 216 k-points): from 6 s (bands at 120 k-points) to 27 s (bands at 320 k-points) on 16 vCPUs, summing to 59 s.", "BoltzTraP2, band interpolation and Boltzmann transport, 3 runs (10 atoms, 9 bands): from 3 s (270 irreducible k-points) to 5 s (120 irreducible k-points) on 4 vCPUs (AMD EPYC), summing to 13 s.", "Together these used 18 vCPU-minutes."]}}